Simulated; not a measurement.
{"property": "adsorption energy", "adsorbate": "Hf(NEtMe)4", "adsorbate_name": "tetrakis(ethylmethylamido)hafnium", "adsorbate_formula": "C12H32HfN4", "surface": "bare Pd(111)", "series": ["Adsorption of compounds of Hf on bare Pd(111), changing the ligands", "Adsorption of Hf(NEtMe)4 on the close-packed faces of bare metals, changing the metal"], "definition": "The energy of the slab with one adsorbate, less those of the relaxed clean slab and the free adsorbate, so that a negative one means binding. It has no zero-point, thermal or spin–orbit term.", "method": "Plane-wave PAW DFT, with a dipole correction and Gaussian smearing of 0.2 eV, extrapolated to none. r²SCAN+rVV10 relaxed the slabs at a cutoff of 570 eV with a shifted 2×2 mesh, and their energies are single points with a shifted 3×3 mesh. rev-vdW-DF2 and vdW-DF2 each relaxed the lowest structure and its references again, with no search of its own (so a looser form may be lower in it) and with the slab scaled to its own lattice, at 510 eV (570 for vdW-DF2). The free adsorbate is in a box, at Γ with 0.01 eV of smearing, relaxed from a conformer that the learned potential OrbMol chose. The DFT code's cutoffs are the middle of a smooth edge, and its single points have its search for lower electronic states. The slab's runs have no spin, though r²SCAN+rVV10 would lower the clean one's free energy at this smearing by 0.71 eV by making it magnetic, which is probably an artefact.", "slab": "The slab was cut from the bulk crystal, with 4 atomic layers. The lowest 2 are held at the bulk's places. Its pattern was then repeated in a wider cell. Its cell has 100 Pd, and one adsorbate on one side, which is 0.61 per nm².", "search": "The learned potential PET-MAD with D3 and another learned potential proposed poses from 240 starts and 48 further moves. DFT took a few steps in 10 trials, and went on to relax 2. The search was for the whole molecule, and didn't look for its reactions, whose products may lie much lower. Starts were put in contact, so a barrier may lie between the gas and a structure here.", "known_errors": "Against 16 measured energies of NH₃ and small organic molecules on Cu, Ag, Au and Pt, r²SCAN+rVV10 failed our check. It missed them by 0.22 eV on average (31% of their mean), always binding too strongly, and changes between like cases by 0.22 eV (42%). The other methods' errors in the energies were 11% in rev-vdW-DF2, 34% in vdW-DF2 and 55% in RPBE (4 cases). None of those adsorbates had Hf. Against the RPA on its own structures, on Cu, Ru, Mo and TiN, r²SCAN+rVV10 bound molecules more strongly by 0.42 eV on average (44%, in 38 cases), and atoms and radicals by 0.45 eV (12%, in 17). rev-vdW-DF2 did so by 21% and 13%. In 70 random cases, two searches that were at least as thorough as this one differed by over 0.05 eV in five (by up to 1.2 eV, or about 50%), and in a sixth only one of them found a minimum with the molecule whole. So a lower structure is missed in a few per cent or more. In 25 cases, 1.3 to 2 times the area moved the energy by 0.02 eV on average (1%), and 0.19 at most. On ten metallic faces two more held layers moved CO's and O's energies by 0.06 eV on average (2%), and by 0.13 at most.", "adsorption_energy_eV": {"r²SCAN+rVV10": -3.73, "rev-vdW-DF2": -3.0, "vdW-DF2": -1.81}, "agreement": "The 3 functionals agree on the sign. They span 1.92 eV, or 51% of r²SCAN+rVV10's value.", "log10_of_the_desorption_rate_per_s": {"about": "Only an estimate, which takes the binding energy for the barrier. Its prefactor of 1e16 per second is assumed, and could be off by two or three powers of ten. Each 0.1 eV of error in the energy is about another, and r²SCAN+rVV10 mostly binds too strongly, so the true rate is probably higher, and may lie outside the range. A reaction may come first.", "150 °C": {"r²SCAN+rVV10": -28, "range_over_the_functionals": [-28, -6]}, "300 °C": {"r²SCAN+rVV10": -17, "range_over_the_functionals": [-17, 0]}}, "in_r²SCAN+rVV10": {"geometry": {"about": "A bond here is a distance within 0.4 Å of the sum of two covalent radii, or 0.3 Å with H.", "binding": "Its Hf is bonded to 3 Pd of the surface; 3 of its N are each bonded to 1 Pd of the surface.", "bonds_to_the_surface": {"adsorbate Hf (which had bonds to 4 N) to surface Pd": {"ang": [2.79, 2.85, 2.87], "bond_index_ICOBI": [0.32, 0.24, 0.23]}, "adsorbate N (which had bonds to 2 C and 1 Hf) to surface Pd": {"ang": [2.19, 2.19, 2.24], "bond_index_ICOBI": [0.31, 0.31, 0.26]}}, "height_of_its_lowest_N_over_the_outermost_Pd_ang": 2.33, "its_most_changed_bonds_free_and_adsorbed_ang": {"Hf–N": [[2.038, 2.171], [2.047, 2.163], [2.05, 2.144], [2.032, 2.07]], "C–N": [[1.45, 1.481], [1.451, 1.475], [1.452, 1.473], [1.451, 1.469]], "C–C": [[1.52, 1.507], [1.519, 1.523], [1.527, 1.524], [1.527, 1.529]]}, "largest_move_in_the_slab_but_for_H_ang": {"Pd": 0.26}, "shortest_distance_to_its_periodic_images_ang": 5.01}, "parts_of_the_energy_eV": {"straining_the_slab": 0.36, "straining_the_adsorbate": 1.47, "between_its_periodic_images_without_the_slab": -0.01, "joining_the_two_in_those_shapes": -5.55}, "rVV10's_term_within_the_whole_eV": -1.61, "bader_charges_e": {"net_on_the_adsorbate's_atoms": 0.49, "at_its_closest_bonds_before_and_after": {"adsorbate Hf (which had bonds to 4 N)": [2.41, 2.34], "adsorbate N (which had bonds to 2 C and 1 Hf)": [-1.27, -1.14], "surface Pd": [-0.03, -0.04]}}, "dipole_of_the_free_adsorbate_debye": 0.35, "work_function_clean_and_covered_eV": [5.32, 3.77], "d_band_centre_of_the_clean_site_from_the_fermi_level_eV": {"Pd": -1.82}, "other_relaxed_structures": [{"binding": "Its Hf is bonded to 2 Pd of the surface; 3 of its N are each bonded to 1 Pd of the surface.", "closest_bonds": ["adsorbate Hf (which had bonds to 4 N) to surface Pd, 2.78 Å", "adsorbate Hf (which had bonds to 4 N) to surface Pd, 2.86 Å"], "energy_from_the_same_zero_eV": -3.67}], "structure": {"about": "In Å, from the slab's nearest atom, with z along the outward normal.", "cell_ang": [[13.755, 0.0, 0.0], [-6.877, 11.912, 0.0], [0.0, 0.0, 31.0]], "adsorbate": ["Hf 2.80 3.16 2.58", "C 0.43 0.49 4.20", "C 0.70 0.78 2.73", "N 0.87 2.20 2.38", "C -0.37 2.91 2.72", "H 1.18 0.97 4.83", "H -0.56 0.82 4.51", "H 0.49 -0.59 4.36", "H -0.15 0.37 2.13", "H 1.59 0.24 2.40", "H -0.36 3.94 2.36", "H -1.24 2.41 2.25", "H -0.55 2.91 3.80", "C 3.38 1.57 6.60", "C 3.84 2.64 5.61", "N 2.85 3.07 4.64", "C 1.75 3.75 5.30", "H 3.07 0.66 6.08", "H 2.54 1.92 7.21", "H 4.19 1.32 7.28", "H 4.20 3.51 6.19", "H 4.71 2.25 5.07", "H 1.14 3.08 5.92", "H 1.06 4.20 4.58", "H 2.11 4.56 5.95", "C 4.02 -0.15 3.12", "C 5.13 0.85 2.90", "N 4.71 2.19 2.47", "C 5.84 3.09 2.75", "H 3.50 -0.39 2.18", "H 3.29 0.21 3.85", "H 4.44 -1.09 3.49", "H 5.69 0.96 3.84", "H 5.86 0.44 2.17", "H 5.65 4.10 2.38", "H 6.76 2.74 2.23", "H 6.06 3.12 3.82", "C 4.29 6.20 4.25", "C 3.98 6.14 2.76", "N 2.80 5.31 2.40", "C 1.60 6.05 2.80", "H 5.18 6.82 4.40", "H 4.49 5.21 4.65", "H 3.48 6.65 4.83", "H 4.85 5.77 2.22", "H 3.80 7.16 2.38", "H 1.56 7.03 2.27", "H 1.59 6.26 3.87", "H 0.69 5.51 2.53"], "nearest_atoms_of_the_slab": ["Pd 0.00 0.00 0.00", "Pd 1.34 2.41 0.25", "Pd 2.77 4.85 0.26", "Pd 4.20 2.38 0.29", "Pd 5.57 0.00 0.00", "Pd -1.41 2.43 -0.01", "Pd 6.96 2.42 -0.01", "Pd 1.38 7.23 0.01", "Pd 2.78 0.01 0.02", "Pd 4.17 7.23 0.00", "Pd 5.55 4.82 0.00", "Pd -0.01 4.83 0.01", "Pd 4.15 -2.35 0.03", "Pd 8.30 0.03 0.04", "Pd 6.92 7.19 0.03", "Pd -2.74 0.04 0.04", "Pd 8.29 4.82 0.03", "Pd -2.74 4.82 0.03", "Pd 2.78 9.58 0.04", "Pd 1.41 -2.36 0.04", "Pd -4.10 2.43 0.03", "Pd -1.34 -2.35 0.03", "Pd -1.36 7.20 0.04", "Pd 6.90 -2.35 0.03"]}}, "as_the_other_functionals_relaxed_it": {"rev-vdW-DF2": {"lattice_longer_by_percent": 0.6, "binding": "Its Hf is bonded to 2 Pd of the surface; 3 of its N are each bonded to 1 Pd of the surface.", "bond_from_its_Hf_to_Pd_ang": 2.81}, "vdW-DF2": {"lattice_longer_by_percent": 5.1, "binding": "Its Hf is bonded to 1 Pd of the surface; 3 of its N are each bonded to 1 Pd of the surface.", "bond_from_its_Hf_to_Pd_ang": 2.97}}, "orbital_levels_from_the_vacuum_eV": {"about": "An empty level within 1.2 eV of the vacuum is left out.", "r²SCAN+rVV10": {"free_adsorbate": {"highest_filled": -4.68}}}, "runs_below": "They are those on the slab with its adsorbate, and any that ran out of memory. The references' had like inputs, and are left out with their warnings. The first steps were stopped after six on purpose, which the DFT code can call a failure.", "run_times": ["relaxations with a learned potential, and not DFT (149 atoms): 70 s on one shared H100.", "search for poses with the learned potential PET-MAD-S 1.6.0 and D3 (149 atoms): 2,948 s on 16 vCPUs (AMD EPYC).", "run in the DFT code that needed more memory, 4 runs: 199 to 251 s each on 8 vCPUs (AMD EPYC, Intel Xeon).", "r²SCAN+rVV10 first steps from several poses in the DFT code, 3 runs (149 atoms): 832 to 1,419 s each on 16 vCPUs (AMD EPYC).", "r²SCAN+rVV10 relaxation (149 atoms): 313 s on 16 vCPUs (Intel Xeon).", "r²SCAN+rVV10 single point, 2 runs (149 atoms): 275 to 630 s each on 32 vCPUs (AMD EPYC).", "rev-vdW-DF2 relaxation (149 atoms): 577 s on 8 vCPUs (Intel Xeon).", "rev-vdW-DF2 single point (149 atoms): 77 s on 32 vCPUs (AMD EPYC).", "vdW-DF2 relaxation (149 atoms): 578 s on 16 vCPUs (AMD EPYC).", "vdW-DF2 single point (149 atoms): 212 s on 32 vCPUs (Intel Xeon)."]}